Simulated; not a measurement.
{"material": "amorphous Y₂Zr₂O₇ on 4H-SiC", "family": "amorphous insulators on GaN and silicon carbide", "design": {"channel": "4H-SiC", "host": "Zr", "guest": "Y", "share": 0.5, "nitrogen": 0}, "what": "one periodic stack of amorphous Y₂Zr₂O₇ and 4H-SiC(0001), with two interfaces", "formula": "Y16Zr16C120H24O68Si120", "method": "Quenched from the melt with the learned potential PET-MAD, and partly relaxed in r²SCAN with the channel's inner planes held. The barriers use this stack's line-up, HSE06 edges for the channel, and dielectric-dependent PBE0 edges for the vibrating glass. The channel is two mirrored halves, whose backs are capped with hydrogen and face each other across a gap.", "check_against_measurements": {"summary": "Barriers for holes were compared with 18 photoemission values from three groups, mostly of simple oxides on GaN. A change of insulator within one group's values was 0.63 eV off, against 1.03 eV for predicting no change, but among the metal oxides alone it was hardly better than predicting no change. Barriers for electrons failed the same check (1.6 eV off, no better than no change), and oxynitrides, the interface's own dipole and the other properties are unchecked.", "properties": {"barrier for holes": {"bar": "missed, with an error in a change of 0.63 eV, where 0.5 was allowed and predicting no change gives 1.03", "least_change_taken_as_resolved": "0.65 eV"}}, "failed": {"barrier for electrons": "an error in a change of 1.63 eV, against a bar of 0.50 and 1.60 for predicting no change"}}, "known_limit": "Against 12 measured cases on GaN and SiC, ten of this method's conduction edges were within about 0.8 eV, as often high as low. MgO's was about 3 eV too low, and that of an oxide of Al and Ti 1.5 eV too high. So a change in the barrier for electrons between insulators was no better than predicting none.", "caveats": ["By our own rule, a cell is partly crystallised if its cations' strongest Bragg peak is over half a perfect crystal's. Glassy ones have 0.15 to 0.4 of it, and some lie between.", "The hybrid's gaps of these glasses can miss those of real films by about 2 eV either way. Silica's is 9.9 eV against a measured 8.9 (Afanas'ev and Stesmans, 2000), and MgO's barriers on GaN are 2.3 eV for holes and 0.1 for electrons, against a measured 1.2 and 2.8 (Supardan and colleagues, 2019)."], "quench_ps": 13.8, "partly_crystallised": false, "strongest_bragg_peak_of_the_cations": 0.464, "barriers_ev": {"electrons": 0.088, "holes": 2.502}, "r2scan_gap_at_one_k_point_ev": 2.596, "largest_force_left_ev_angstrom": 0.094, "structure_from_learned_potential": {"lattice_angstrom": [[9.228, 5.328, 0.0], [-9.228, 5.328, 0.0], [0.0, 0.0, 44.431]], "sites_fractional": [["Si", 0.9988, 0.5045, 0.6164], ["Si", 0.1673, 0.8339, 0.6162], ["Si", 0.999, 0.9962, 0.6192], ["Si", 0.168, 0.333, 0.6179], ["Si", 0.3286, 0.6666, 0.6154], ["Si", 0.3373, 0.1663, 0.6178], ["Si", 0.4978, 0.5036, 0.6179], ["Si", 0.6655, 0.8382, 0.6196], ["Si", 0.5048, 0.0013, 0.6153], ["Si", 0.6699, 0.3312, 0.6169], ["Si", 0.8242, 0.6599, 0.617], ["Si", 0.8397, 0.1715, 0.6184], ["C", 0.1645, 0.6684, 0.6016], ["C", 0.3354, 0.0006, 0.6027], ["C", 0.1676, 0.1648, 0.6042], ["C", 0.3318, 0.4994, 0.6029], ["C", 0.4998, 0.8328, 0.6025], ["C", 0.5016, 0.3358, 0.6041], ["C", 0.6635, 0.67, 0.6037], ["C", 0.8347, 0.0014, 0.6046], ["C", 0.6714, 0.167, 0.6024], ["C", 0.8314, 0.499, 0.602], ["C", 0.9968, 0.8296, 0.6039], ["C", 0.0032, 0.3372, 0.6035], ["Si", 0.166, 0.6669, 0.5596], ["Si", 0.3335, 0.0002, 0.5601], ["Si", 0.1667, 0.1662, 0.5609], ["Si", 0.333, 0.4994, 0.5603], ["Si", 0.5005, 0.8332, 0.5601], ["Si", 0.5001, 0.334, 0.5608], ["Si", 0.6659, 0.6676, 0.5607], ["Si", 0.8334, 0.0, 0.5612], ["Si", 0.668, 0.1669, 0.5601], ["Si", 0.8329, 0.4998, 0.56], ["Si", 0.9991, 0.8326, 0.5607], ["Si", 0.0004, 0.3338, 0.5606], ["C", 0.1667, 0.5, 0.5461], ["C", 0.3333, 0.8333, 0.5461], ["C", 0.1667, 1.0, 0.5461], ["C", 0.3333, 0.3333, 0.5461], ["C", 0.5, 0.6667, 0.5461], ["C", 0.5, 0.1667, 0.5461], ["C", 0.6667, 0.5, 0.5461], ["C", 0.8333, 0.8333, 0.5461], ["C", 0.6667, 1.0, 0.5461], ["C", 0.8333, 0.3333, 0.5461], ["C", 0.0, 0.6667, 0.5461], ["C", 0.0, 0.1667, 0.5461], ["Si", 0.1667, 0.5, 0.5034], ["Si", 0.3333, 0.8333, 0.5034], ["Si", 0.1667, 1.0, 0.5034], ["Si", 0.3333, 0.3333, 0.5034], ["Si", 0.5, 0.6667, 0.5034], ["Si", 0.5, 0.1667, 0.5034], ["Si", 0.6667, 0.5, 0.5034], ["Si", 0.8333, 0.8333, 0.5034], ["Si", 0.6667, 1.0, 0.5034], ["Si", 0.8333, 0.3333, 0.5034], ["Si", 0.0, 0.6667, 0.5034], ["Si", 0.0, 0.1667, 0.5034], ["C", 0.1667, 0.6667, 0.4893], ["C", 0.3333, 0.0, 0.4893], ["C", 0.1667, 0.1667, 0.4893], ["C", 0.3333, 0.5, 0.4893], ["C", 0.5, 0.8333, 0.4893], ["C", 0.5, 0.3333, 0.4893], ["C", 0.6667, 0.6667, 0.4893], ["C", 0.8333, 0.0, 0.4893], ["C", 0.6667, 0.1667, 0.4893], ["C", 0.8333, 0.5, 0.4893], ["C", 0.0, 0.8333, 0.4893], ["C", 0.0, 0.3333, 0.4893], ["Si", 0.1667, 0.6667, 0.4468], ["Si", 0.3333, 0.0, 0.4468], ["Si", 0.1667, 0.1667, 0.4468], ["Si", 0.3333, 0.5, 0.4468], ["Si", 0.5, 0.8333, 0.4468], ["Si", 0.5, 0.3333, 0.4468], ["Si", 0.6667, 0.6667, 0.4468], ["Si", 0.8333, 0.0, 0.4468], ["Si", 0.6667, 0.1667, 0.4468], ["Si", 0.8333, 0.5, 0.4468], ["Si", 0.0, 0.8333, 0.4468], ["Si", 0.0, 0.3333, 0.4468], ["C", 1.0, 0.5, 0.4327], ["C", 0.1667, 0.8333, 0.4327], ["C", 0.0, 0.0, 0.4327], ["C", 0.1667, 0.3333, 0.4327], ["C", 0.3333, 0.6667, 0.4327], ["C", 0.3333, 0.1667, 0.4327], ["C", 0.5, 0.5, 0.4327], ["C", 0.6667, 0.8333, 0.4327], ["C", 0.5, 1.0, 0.4327], ["C", 0.6667, 0.3333, 0.4327], ["C", 0.8333, 0.6667, 0.4327], ["C", 0.8333, 0.1667, 0.4327], ["Si", 1.0, 0.5, 0.3901], ["Si", 0.1667, 0.8333, 0.3901], ["Si", 0.0, 0.0, 0.3901], ["Si", 0.1667, 0.3333, 0.3901], ["Si", 0.3333, 0.6667, 0.3901], ["Si", 0.3333, 0.1667, 0.3901], ["Si", 0.5, 0.5, 0.3901], ["Si", 0.6667, 0.8333, 0.3901], ["Si", 0.5, 1.0, 0.3901], ["Si", 0.6667, 0.3333, 0.3901], ["Si", 0.8333, 0.6667, 0.3901], ["Si", 0.8333, 0.1667, 0.3901], ["C", 0.1667, 0.6667, 0.3759], ["C", 0.3333, 0.0, 0.3759], ["C", 0.1667, 0.1667, 0.3759], ["C", 0.3333, 0.5, 0.3759], ["C", 0.5, 0.8333, 0.3759], ["C", 0.5, 0.3333, 0.3759], ["C", 0.6667, 0.6667, 0.3759], ["C", 0.8333, 0.0, 0.3759], ["C", 0.6667, 0.1667, 0.3759], ["C", 0.8333, 0.5, 0.3759], ["C", 0.0, 0.8333, 0.3759], ["C", 0.0, 0.3333, 0.3759], ["H", 0.1667, 0.6667, 0.3518], ["H", 0.3333, 0.0, 0.3518], ["H", 0.1667, 0.1667, 0.3518], ["H", 0.3333, 0.5, 0.3518], ["H", 0.5, 0.8333, 0.3518], ["H", 0.5, 0.3333, 0.3518], ["H", 0.6667, 0.6667, 0.3518], ["H", 0.8333, 0.0, 0.3518], ["H", 0.6667, 0.1667, 0.3518], ["H", 0.8333, 0.5, 0.3518], ["H", 0.0, 0.8333, 0.3518], ["H", 0.0, 0.3333, 0.3518], ["Si", 0.0024, 0.4996, 0.9994], ["Si", 0.1659, 0.8351, 0.9982], ["Si", 0.9977, 0.002, 0.0004], ["Si", 0.1702, 0.3367, 0.0009], ["Si", 0.3332, 0.6707, 0.0001], ["Si", 0.3336, 0.1723, 0.9987], ["Si", 0.5044, 0.5093, 0.9996], ["Si", 0.6697, 0.8363, 0.0008], ["Si", 0.5039, 0.0044, 0.0004], ["Si", 0.6631, 0.3397, 0.9993], ["Si", 0.8364, 0.6703, 0.0007], ["Si", 0.837, 0.1719, 0.9997], ["C", 0.1661, 0.6694, 0.0135], ["C", 0.3339, 0.0029, 0.0123], ["C", 0.167, 0.168, 0.0142], ["C", 0.3358, 0.5056, 0.0139], ["C", 0.5014, 0.8358, 0.0141], ["C", 0.4979, 0.3381, 0.014], ["C", 0.6704, 0.6713, 0.0148], ["C", 0.8327, 0.0039, 0.0143], ["C", 0.6689, 0.1728, 0.0135], ["C", 0.8353, 0.5015, 0.0132], ["C", 0.0028, 0.8368, 0.0141], ["C", 0.0023, 0.3358, 0.0145], ["Si", 0.1663, 0.6672, 0.0564], ["Si", 0.333, 0.0005, 0.0559], ["Si", 0.167, 0.1668, 0.0566], ["Si", 0.3339, 0.501, 0.0565], ["Si", 0.5002, 0.8335, 0.0567], ["Si", 0.4993, 0.334, 0.0564], ["Si", 0.6672, 0.6673, 0.0569], ["Si", 0.8332, 0.0008, 0.0568], ["Si", 0.6672, 0.168, 0.0563], ["Si", 0.8337, 0.5, 0.0562], ["Si", 0.0009, 0.8339, 0.0565], ["Si", 0.0002, 0.3337, 0.0568], ["C", 0.1667, 0.5, 0.0707], ["C", 0.3333, 0.8333, 0.0707], ["C", 0.1667, 1.0, 0.0707], ["C", 0.3333, 0.3333, 0.0707], ["C", 0.5, 0.6667, 0.0707], ["C", 0.5, 0.1667, 0.0707], ["C", 0.6667, 0.5, 0.0707], ["C", 0.8333, 0.8333, 0.0707], ["C", 0.6667, 1.0, 0.0707], ["C", 0.8333, 0.3333, 0.0707], ["C", 0.0, 0.6667, 0.0707], ["C", 0.0, 0.1667, 0.0707], ["Si", 0.1667, 0.5, 0.1133], ["Si", 0.3333, 0.8333, 0.1133], ["Si", 0.1667, 1.0, 0.1133], ["Si", 0.3333, 0.3333, 0.1133], ["Si", 0.5, 0.6667, 0.1133], ["Si", 0.5, 0.1667, 0.1133], ["Si", 0.6667, 0.5, 0.1133], ["Si", 0.8333, 0.8333, 0.1133], ["Si", 0.6667, 1.0, 0.1133], ["Si", 0.8333, 0.3333, 0.1133], ["Si", 0.0, 0.6667, 0.1133], ["Si", 0.0, 0.1667, 0.1133], ["C", 0.1667, 0.6667, 0.1275], ["C", 0.3333, 0.0, 0.1275], ["C", 0.1667, 0.1667, 0.1275], ["C", 0.3333, 0.5, 0.1275], ["C", 0.5, 0.8333, 0.1275], ["C", 0.5, 0.3333, 0.1275], ["C", 0.6667, 0.6667, 0.1275], ["C", 0.8333, 0.0, 0.1275], ["C", 0.6667, 0.1667, 0.1275], ["C", 0.8333, 0.5, 0.1275], ["C", 0.0, 0.8333, 0.1275], ["C", 0.0, 0.3333, 0.1275], ["Si", 0.1667, 0.6667, 0.17], ["Si", 0.3333, 0.0, 0.17], ["Si", 0.1667, 0.1667, 0.17], ["Si", 0.3333, 0.5, 0.17], ["Si", 0.5, 0.8333, 0.17], ["Si", 0.5, 0.3333, 0.17], ["Si", 0.6667, 0.6667, 0.17], ["Si", 0.8333, 0.0, 0.17], ["Si", 0.6667, 0.1667, 0.17], ["Si", 0.8333, 0.5, 0.17], ["Si", 0.0, 0.8333, 0.17], ["Si", 0.0, 0.3333, 0.17], ["C", 1.0, 0.5, 0.1841], ["C", 0.1667, 0.8333, 0.1841], ["C", 0.0, 0.0, 0.1841], ["C", 0.1667, 0.3333, 0.1841], ["C", 0.3333, 0.6667, 0.1841], ["C", 0.3333, 0.1667, 0.1841], ["C", 0.5, 0.5, 0.1841], ["C", 0.6667, 0.8333, 0.1841], ["C", 0.5, 1.0, 0.1841], ["C", 0.6667, 0.3333, 0.1841], ["C", 0.8333, 0.6667, 0.1841], ["C", 0.8333, 0.1667, 0.1841], ["Si", 1.0, 0.5, 0.2267], ["Si", 0.1667, 0.8333, 0.2267], ["Si", 0.0, 0.0, 0.2267], ["Si", 0.1667, 0.3333, 0.2267], ["Si", 0.3333, 0.6667, 0.2267], ["Si", 0.3333, 0.1667, 0.2267], ["Si", 0.5, 0.5, 0.2267], ["Si", 0.6667, 0.8333, 0.2267], ["Si", 0.5, 1.0, 0.2267], ["Si", 0.6667, 0.3333, 0.2267], ["Si", 0.8333, 0.6667, 0.2267], ["Si", 0.8333, 0.1667, 0.2267], ["C", 0.1667, 0.6667, 0.2409], ["C", 0.3333, 0.0, 0.2409], ["C", 0.1667, 0.1667, 0.2409], ["C", 0.3333, 0.5, 0.2409], ["C", 0.5, 0.8333, 0.2409], ["C", 0.5, 0.3333, 0.2409], ["C", 0.6667, 0.6667, 0.2409], ["C", 0.8333, 0.0, 0.2409], ["C", 0.6667, 0.1667, 0.2409], ["C", 0.8333, 0.5, 0.2409], ["C", 0.0, 0.8333, 0.2409], ["C", 0.0, 0.3333, 0.2409], ["H", 0.1667, 0.6667, 0.265], ["H", 0.3333, 0.0, 0.265], ["H", 0.1667, 0.1667, 0.265], ["H", 0.3333, 0.5, 0.265], ["H", 0.5, 0.8333, 0.265], ["H", 0.5, 0.3333, 0.265], ["H", 0.6667, 0.6667, 0.265], ["H", 0.8333, 0.0, 0.265], ["H", 0.6667, 0.1667, 0.265], ["H", 0.8333, 0.5, 0.265], ["H", 0.0, 0.8333, 0.265], ["H", 0.0, 0.3333, 0.265], ["O", 0.5112, 0.5882, 0.7559], ["O", 0.0363, 0.5662, 0.7135], ["Y", 0.902, 0.1443, 0.7503], ["O", 0.682, 0.5463, 0.9086], ["Zr", 0.1475, 0.6568, 0.9317], ["O", 0.2631, 0.5024, 0.8395], ["O", 0.8375, 0.6765, 0.9641], ["O", 0.5794, 0.0036, 0.9037], ["O", 0.1002, 0.2422, 0.7219], ["O", 0.7719, 0.5857, 0.7163], ["O", 0.2223, 0.482, 0.7754], ["O", 0.3914, 0.4439, 0.8846], ["O", 0.2256, 0.0032, 0.7117], ["O", 0.8612, 0.7053, 0.8455], ["Y", 0.9801, 0.6845, 0.6814], ["O", 0.4026, 0.3163, 0.7145], ["O", 0.1373, 0.8708, 0.8266], ["O", 0.7133, 0.3972, 0.8468], ["Y", 0.1692, 0.1501, 0.6835], ["O", 0.8005, 0.6343, 0.6536], ["Y", 0.4605, 0.6827, 0.6826], ["O", 0.3453, 0.1565, 0.6553], ["O", 0.8643, 0.2976, 0.9077], ["Zr", 0.3061, 0.3997, 0.742], ["O", 0.0042, 0.9893, 0.6559], ["O", 0.3314, 0.6868, 0.9627], ["Y", 0.69, 0.0635, 0.6886], ["O", 0.2896, 0.9978, 0.7765], ["O", 0.8851, 0.3146, 0.7794], ["O", 0.4987, 0.4355, 0.8196], ["Zr", 0.5083, 0.8397, 0.9356], ["Y", 0.6318, 0.5561, 0.8607], ["O", 0.3678, 0.8276, 0.8522], ["O", 0.1718, 0.3375, 0.9644], ["O", 0.391, 0.8317, 0.7071], ["O", 0.3324, 0.7694, 0.9079], ["Y", 0.1422, 0.024, 0.9326], ["O", 0.4759, 0.1059, 0.8321], ["O", 0.9853, 0.996, 0.9641], ["O", 0.0237, 0.6518, 0.8949], ["Y", 0.6715, 0.1988, 0.9335], ["Zr", 0.9541, 0.6869, 0.8028], ["O", 0.4943, 0.5127, 0.6556], ["Zr", 0.0533, 0.3916, 0.8069], ["Zr", 0.3415, 0.905, 0.8118], ["O", 0.1542, 0.4883, 0.9059], ["Y", 0.8428, 0.4444, 0.7461], ["O", 0.1744, 0.8372, 0.654], ["O", 0.5065, 0.2117, 0.9025], ["O", 0.6749, 0.3231, 0.6533], ["O", 0.1671, 0.3263, 0.6552], ["Zr", 0.0309, 0.3041, 0.9315], ["O", 0.76, 0.5361, 0.7858], ["Y", 0.2389, 0.6788, 0.7434], ["O", 0.653, 0.8479, 0.6568], ["O", 0.564, 0.725, 0.9077], ["O", 0.8477, 0.185, 0.9626], ["Zr", 0.1359, 0.0651, 0.7968], ["O", 0.5883, 0.2606, 0.7656], ["O", 0.5132, 0.0046, 0.6524], ["O", 0.0169, 0.5474, 0.8259], ["O", 0.1592, 0.8274, 0.9601], ["O", 0.5192, 0.0041, 0.9635], ["O", 0.0026, 0.2973, 0.8491], ["O", 0.3863, 0.7817, 0.7861], ["O", 0.8406, 0.2587, 0.7166], ["Y", 0.5986, 0.4195, 0.6824], ["O", 0.2781, 0.5299, 0.7129], ["O", 0.3134, 0.6624, 0.6516], ["O", 0.5474, 0.7001, 0.8456], ["O", 0.1159, 0.2003, 0.9064], ["O", 0.9976, 0.5192, 0.6533], ["Zr", 0.0342, 0.8166, 0.8718], ["O", 0.2937, 0.2349, 0.7702], ["Zr", 0.4007, 0.1495, 0.7425], ["Zr", 0.1892, 0.3021, 0.8647], ["O", 0.5176, 0.5293, 0.9632], ["O", 0.1852, 0.1499, 0.839], ["O", 0.328, 0.1768, 0.9614], ["O", 0.0314, 0.1752, 0.7912], ["Zr", 0.5987, 0.3335, 0.809], ["O", 0.0475, 0.6447, 0.769], ["O", 0.6451, 0.3432, 0.9629], ["O", 0.7517, 0.9319, 0.7291], ["O", 0.0188, 0.4964, 0.9618], ["Zr", 0.3531, 0.9692, 0.6822], ["O", 0.8534, 0.1853, 0.6555], ["O", 0.9308, 0.8585, 0.9053], ["O", 0.6681, 0.8325, 0.963], ["Y", 0.4719, 0.3731, 0.9285], ["Zr", 0.4368, 0.0305, 0.8781], ["Y", 0.7457, 0.7339, 0.7476], ["O", 0.2303, 0.9677, 0.8909], ["Y", 0.434, 0.6053, 0.8029], ["O", 0.9474, 0.8653, 0.7809], ["Zr", 0.3871, 0.6537, 0.8744], ["Y", 0.9172, 0.4369, 0.869], ["O", 0.5218, 0.1327, 0.7072], ["Zr", 0.7491, 0.728, 0.9313], ["Y", 0.0401, 0.3896, 0.6866]]}, "structure_after_r2scan": {"lattice_angstrom": [[9.228, 5.328, 0.0], [-9.228, 5.328, 0.0], [0.0, 0.0, 44.431]], "sites_fractional": [["Si", 0.9981, 0.5014, 0.6162], ["Si", 0.1651, 0.831, 0.616], ["Si", 0.9976, 0.9945, 0.6187], ["Si", 0.1668, 0.3306, 0.6178], ["Si", 0.3281, 0.6646, 0.6152], ["Si", 0.336, 0.164, 0.6176], ["Si", 0.4975, 0.501, 0.6177], ["Si", 0.6637, 0.8351, 0.6192], ["Si", 0.5027, 0.9987, 0.6151], ["Si", 0.6692, 0.3295, 0.6167], ["Si", 0.8246, 0.659, 0.6169], ["Si", 0.8374, 0.1684, 0.618], ["C", 0.1637, 0.6661, 0.6016], ["C", 0.3337, 0.9982, 0.6027], ["C", 0.1668, 0.1632, 0.604], ["C", 0.3312, 0.4975, 0.6029], ["C", 0.4985, 0.8309, 0.6023], ["C", 0.5007, 0.3336, 0.604], ["C", 0.6632, 0.6679, 0.6037], ["C", 0.8331, 0.999, 0.6043], ["C", 0.6694, 0.1648, 0.6023], ["C", 0.8312, 0.4974, 0.6019], ["C", 0.9961, 0.8284, 0.6036], ["C", 0.0018, 0.3345, 0.6034], ["Si", 0.1658, 0.6665, 0.5597], ["Si", 0.3331, 0.9996, 0.5601], ["Si", 0.1666, 0.166, 0.5609], ["Si", 0.3329, 0.4991, 0.5603], ["Si", 0.5002, 0.8328, 0.5601], ["Si", 0.4999, 0.3336, 0.5607], ["Si", 0.6658, 0.6672, 0.5607], ["Si", 0.8329, 0.9995, 0.5611], ["Si", 0.6677, 0.1664, 0.5601], ["Si", 0.8329, 0.4995, 0.56], ["Si", 0.9989, 0.8322, 0.5606], ["Si", 0.0003, 0.3334, 0.5605], ["C", 0.1667, 0.5, 0.5461], ["C", 0.3333, 0.8333, 0.5461], ["C", 0.1667, 1.0, 0.5461], ["C", 0.3333, 0.3333, 0.5461], ["C", 0.5, 0.6667, 0.5461], ["C", 0.5, 0.1667, 0.5461], ["C", 0.6667, 0.5, 0.5461], ["C", 0.8333, 0.8333, 0.5461], ["C", 0.6667, 1.0, 0.5461], ["C", 0.8333, 0.3333, 0.5461], ["C", 0.0, 0.6667, 0.5461], ["C", 0.0, 0.1667, 0.5461], ["Si", 0.1667, 0.5, 0.5034], ["Si", 0.3333, 0.8333, 0.5034], ["Si", 0.1667, 1.0, 0.5034], ["Si", 0.3333, 0.3333, 0.5034], ["Si", 0.5, 0.6667, 0.5034], ["Si", 0.5, 0.1667, 0.5034], ["Si", 0.6667, 0.5, 0.5034], ["Si", 0.8333, 0.8333, 0.5034], ["Si", 0.6667, 1.0, 0.5034], ["Si", 0.8333, 0.3333, 0.5034], ["Si", 0.0, 0.6667, 0.5034], ["Si", 0.0, 0.1667, 0.5034], ["C", 0.1667, 0.6667, 0.4893], ["C", 0.3333, 0.0, 0.4893], ["C", 0.1667, 0.1667, 0.4893], ["C", 0.3333, 0.5, 0.4893], ["C", 0.5, 0.8333, 0.4893], ["C", 0.5, 0.3333, 0.4893], ["C", 0.6667, 0.6667, 0.4893], ["C", 0.8333, 0.0, 0.4893], ["C", 0.6667, 0.1667, 0.4893], ["C", 0.8333, 0.5, 0.4893], ["C", 0.0, 0.8333, 0.4893], ["C", 0.0, 0.3333, 0.4893], ["Si", 0.1667, 0.6667, 0.4468], ["Si", 0.3333, 0.0, 0.4468], ["Si", 0.1667, 0.1667, 0.4468], ["Si", 0.3333, 0.5, 0.4468], ["Si", 0.5, 0.8333, 0.4468], ["Si", 0.5, 0.3333, 0.4468], ["Si", 0.6667, 0.6667, 0.4468], ["Si", 0.8333, 0.0, 0.4468], ["Si", 0.6667, 0.1667, 0.4468], ["Si", 0.8333, 0.5, 0.4468], ["Si", 0.0, 0.8333, 0.4468], ["Si", 0.0, 0.3333, 0.4468], ["C", 1.0, 0.5, 0.4327], ["C", 0.1667, 0.8333, 0.4327], ["C", 0.0, 0.0, 0.4327], ["C", 0.1667, 0.3333, 0.4327], ["C", 0.3333, 0.6667, 0.4327], ["C", 0.3333, 0.1667, 0.4327], ["C", 0.5, 0.5, 0.4327], ["C", 0.6667, 0.8333, 0.4327], ["C", 0.5, 1.0, 0.4327], ["C", 0.6667, 0.3333, 0.4327], ["C", 0.8333, 0.6667, 0.4327], ["C", 0.8333, 0.1667, 0.4327], ["Si", 1.0, 0.5, 0.3901], ["Si", 0.1667, 0.8333, 0.3901], ["Si", 0.0, 0.0, 0.3901], ["Si", 0.1667, 0.3333, 0.3901], ["Si", 0.3333, 0.6667, 0.3901], ["Si", 0.3333, 0.1667, 0.3901], ["Si", 0.5, 0.5, 0.3901], ["Si", 0.6667, 0.8333, 0.3901], ["Si", 0.5, 1.0, 0.3901], ["Si", 0.6667, 0.3333, 0.3901], ["Si", 0.8333, 0.6667, 0.3901], ["Si", 0.8333, 0.1667, 0.3901], ["C", 0.1667, 0.6667, 0.3759], ["C", 0.3333, 0.0, 0.3759], ["C", 0.1667, 0.1667, 0.3759], ["C", 0.3333, 0.5, 0.3759], ["C", 0.5, 0.8333, 0.3759], ["C", 0.5, 0.3333, 0.3759], ["C", 0.6667, 0.6667, 0.3759], ["C", 0.8333, 0.0, 0.3759], ["C", 0.6667, 0.1667, 0.3759], ["C", 0.8333, 0.5, 0.3759], ["C", 0.0, 0.8333, 0.3759], ["C", 0.0, 0.3333, 0.3759], ["H", 0.1667, 0.6667, 0.3518], ["H", 0.3333, 0.0, 0.3518], ["H", 0.1667, 0.1667, 0.3518], ["H", 0.3333, 0.5, 0.3518], ["H", 0.5, 0.8333, 0.3518], ["H", 0.5, 0.3333, 0.3518], ["H", 0.6667, 0.6667, 0.3518], ["H", 0.8333, 0.0, 0.3518], ["H", 0.6667, 0.1667, 0.3518], ["H", 0.8333, 0.5, 0.3518], ["H", 0.0, 0.8333, 0.3518], ["H", 0.0, 0.3333, 0.3518], ["Si", 0.0022, 0.4985, 0.9994], ["Si", 0.1656, 0.8338, 0.9984], ["Si", 0.998, 0.0022, 0.0005], ["Si", 0.1709, 0.3358, 0.0009], ["Si", 0.3329, 0.6695, 0.0001], ["Si", 0.3323, 0.1697, 0.9989], ["Si", 0.5054, 0.5079, 0.9994], ["Si", 0.6702, 0.8353, 0.0008], ["Si", 0.5038, 0.0033, 0.0003], ["Si", 0.6627, 0.3375, 0.9992], ["Si", 0.8369, 0.6692, 0.0007], ["Si", 0.8371, 0.1709, 0.9998], ["C", 0.166, 0.6682, 0.0135], ["C", 0.334, 0.0015, 0.0124], ["C", 0.1672, 0.1676, 0.0144], ["C", 0.3367, 0.505, 0.0136], ["C", 0.5015, 0.8348, 0.0139], ["C", 0.4978, 0.3366, 0.0138], ["C", 0.6707, 0.6701, 0.0147], ["C", 0.8327, 0.003, 0.0144], ["C", 0.6689, 0.1715, 0.0134], ["C", 0.835, 0.5001, 0.013], ["C", 0.0027, 0.8362, 0.014], ["C", 0.0028, 0.335, 0.0144], ["Si", 0.1662, 0.6669, 0.0564], ["Si", 0.333, 0.0001, 0.056], ["Si", 0.1669, 0.1667, 0.0566], ["Si", 0.3342, 0.5009, 0.0564], ["Si", 0.5002, 0.8333, 0.0566], ["Si", 0.4991, 0.3338, 0.0563], ["Si", 0.6672, 0.6671, 0.0568], ["Si", 0.833, 0.0005, 0.0567], ["Si", 0.6672, 0.1677, 0.0563], ["Si", 0.8336, 0.4996, 0.0562], ["Si", 0.0009, 0.8338, 0.0565], ["Si", 0.0002, 0.3334, 0.0567], ["C", 0.1667, 0.5, 0.0707], ["C", 0.3333, 0.8333, 0.0707], ["C", 0.1667, 1.0, 0.0707], ["C", 0.3333, 0.3333, 0.0707], ["C", 0.5, 0.6667, 0.0707], ["C", 0.5, 0.1667, 0.0707], ["C", 0.6667, 0.5, 0.0707], ["C", 0.8333, 0.8333, 0.0707], ["C", 0.6667, 1.0, 0.0707], ["C", 0.8333, 0.3333, 0.0707], ["C", 0.0, 0.6667, 0.0707], ["C", 0.0, 0.1667, 0.0707], ["Si", 0.1667, 0.5, 0.1133], ["Si", 0.3333, 0.8333, 0.1133], ["Si", 0.1667, 1.0, 0.1133], ["Si", 0.3333, 0.3333, 0.1133], ["Si", 0.5, 0.6667, 0.1133], ["Si", 0.5, 0.1667, 0.1133], ["Si", 0.6667, 0.5, 0.1133], ["Si", 0.8333, 0.8333, 0.1133], ["Si", 0.6667, 1.0, 0.1133], ["Si", 0.8333, 0.3333, 0.1133], ["Si", 0.0, 0.6667, 0.1133], ["Si", 0.0, 0.1667, 0.1133], ["C", 0.1667, 0.6667, 0.1275], ["C", 0.3333, 0.0, 0.1275], ["C", 0.1667, 0.1667, 0.1275], ["C", 0.3333, 0.5, 0.1275], ["C", 0.5, 0.8333, 0.1275], ["C", 0.5, 0.3333, 0.1275], ["C", 0.6667, 0.6667, 0.1275], ["C", 0.8333, 0.0, 0.1275], ["C", 0.6667, 0.1667, 0.1275], ["C", 0.8333, 0.5, 0.1275], ["C", 0.0, 0.8333, 0.1275], ["C", 0.0, 0.3333, 0.1275], ["Si", 0.1667, 0.6667, 0.17], ["Si", 0.3333, 0.0, 0.17], ["Si", 0.1667, 0.1667, 0.17], ["Si", 0.3333, 0.5, 0.17], ["Si", 0.5, 0.8333, 0.17], ["Si", 0.5, 0.3333, 0.17], ["Si", 0.6667, 0.6667, 0.17], ["Si", 0.8333, 0.0, 0.17], ["Si", 0.6667, 0.1667, 0.17], ["Si", 0.8333, 0.5, 0.17], ["Si", 0.0, 0.8333, 0.17], ["Si", 0.0, 0.3333, 0.17], ["C", 1.0, 0.5, 0.1841], ["C", 0.1667, 0.8333, 0.1841], ["C", 0.0, 0.0, 0.1841], ["C", 0.1667, 0.3333, 0.1841], ["C", 0.3333, 0.6667, 0.1841], ["C", 0.3333, 0.1667, 0.1841], ["C", 0.5, 0.5, 0.1841], ["C", 0.6667, 0.8333, 0.1841], ["C", 0.5, 1.0, 0.1841], ["C", 0.6667, 0.3333, 0.1841], ["C", 0.8333, 0.6667, 0.1841], ["C", 0.8333, 0.1667, 0.1841], ["Si", 1.0, 0.5, 0.2267], ["Si", 0.1667, 0.8333, 0.2267], ["Si", 0.0, 0.0, 0.2267], ["Si", 0.1667, 0.3333, 0.2267], ["Si", 0.3333, 0.6667, 0.2267], ["Si", 0.3333, 0.1667, 0.2267], ["Si", 0.5, 0.5, 0.2267], ["Si", 0.6667, 0.8333, 0.2267], ["Si", 0.5, 1.0, 0.2267], ["Si", 0.6667, 0.3333, 0.2267], ["Si", 0.8333, 0.6667, 0.2267], ["Si", 0.8333, 0.1667, 0.2267], ["C", 0.1667, 0.6667, 0.2409], ["C", 0.3333, 0.0, 0.2409], ["C", 0.1667, 0.1667, 0.2409], ["C", 0.3333, 0.5, 0.2409], ["C", 0.5, 0.8333, 0.2409], ["C", 0.5, 0.3333, 0.2409], ["C", 0.6667, 0.6667, 0.2409], ["C", 0.8333, 0.0, 0.2409], ["C", 0.6667, 0.1667, 0.2409], ["C", 0.8333, 0.5, 0.2409], ["C", 0.0, 0.8333, 0.2409], ["C", 0.0, 0.3333, 0.2409], ["H", 0.1667, 0.6667, 0.265], ["H", 0.3333, 0.0, 0.265], ["H", 0.1667, 0.1667, 0.265], ["H", 0.3333, 0.5, 0.265], ["H", 0.5, 0.8333, 0.265], ["H", 0.5, 0.3333, 0.265], ["H", 0.6667, 0.6667, 0.265], ["H", 0.8333, 0.0, 0.265], ["H", 0.6667, 0.1667, 0.265], ["H", 0.8333, 0.5, 0.265], ["H", 0.0, 0.8333, 0.265], ["H", 0.0, 0.3333, 0.265], ["O", 0.5028, 0.5731, 0.7573], ["O", 0.0295, 0.5506, 0.7139], ["Y", 0.8945, 0.1276, 0.7499], ["O", 0.6738, 0.5287, 0.9089], ["Zr", 0.147, 0.6547, 0.9321], ["O", 0.2538, 0.4849, 0.8405], ["O", 0.8396, 0.6736, 0.9641], ["O", 0.5849, 0.9978, 0.904], ["O", 0.0943, 0.2328, 0.7216], ["O", 0.764, 0.5691, 0.7165], ["O", 0.2145, 0.4663, 0.7762], ["O", 0.3852, 0.4261, 0.885], ["O", 0.2192, 0.9926, 0.7114], ["O", 0.8516, 0.6797, 0.8463], ["Y", 0.9767, 0.6731, 0.6817], ["O", 0.3965, 0.3054, 0.715], ["O", 0.1263, 0.853, 0.8268], ["O", 0.7038, 0.3765, 0.8466], ["Y", 0.1667, 0.1442, 0.6831], ["O", 0.8042, 0.6352, 0.6535], ["Y", 0.4566, 0.6724, 0.6825], ["O", 0.3439, 0.1538, 0.6551], ["O", 0.868, 0.2977, 0.908], ["Zr", 0.3, 0.3876, 0.7426], ["O", 0.0023, 0.9886, 0.6553], ["O", 0.33, 0.6845, 0.9626], ["Y", 0.6848, 0.0522, 0.6875], ["O", 0.2833, 0.9822, 0.7768], ["O", 0.8799, 0.2989, 0.7791], ["O", 0.488, 0.416, 0.8196], ["Zr", 0.5084, 0.8364, 0.9363], ["Y", 0.6195, 0.533, 0.8613], ["O", 0.3636, 0.8086, 0.8521], ["O", 0.1759, 0.3378, 0.9644], ["O", 0.3849, 0.8221, 0.707], ["O", 0.3336, 0.7755, 0.908], ["Y", 0.1368, 0.0132, 0.933], ["O", 0.4659, 0.0866, 0.8332], ["O", 0.9875, 0.0001, 0.9643], ["O", 0.0223, 0.6425, 0.8948], ["Y", 0.672, 0.1956, 0.9332], ["Zr", 0.9453, 0.6678, 0.8032], ["O", 0.4935, 0.5068, 0.6554], ["Zr", 0.0447, 0.3697, 0.8074], ["Zr", 0.3311, 0.8879, 0.8128], ["O", 0.1631, 0.4894, 0.9072], ["Y", 0.8357, 0.4291, 0.7464], ["O", 0.1687, 0.8317, 0.6539], ["O", 0.4953, 0.1935, 0.9034], ["O", 0.6743, 0.3206, 0.653], ["O", 0.1654, 0.3223, 0.655], ["Zr", 0.0316, 0.3002, 0.9323], ["O", 0.752, 0.5195, 0.7856], ["Y", 0.234, 0.6671, 0.7438], ["O", 0.6476, 0.8419, 0.6564], ["O", 0.552, 0.7096, 0.9089], ["O", 0.8478, 0.1837, 0.9626], ["Zr", 0.1258, 0.0459, 0.797], ["O", 0.5803, 0.2444, 0.7657], ["O", 0.5096, 0.0005, 0.6522], ["O", 0.0082, 0.5277, 0.8249], ["O", 0.1584, 0.8253, 0.9603], ["O", 0.5186, 0.0022, 0.9632], ["O", 0.9951, 0.2815, 0.85], ["O", 0.3781, 0.7668, 0.7867], ["O", 0.8332, 0.2428, 0.7165], ["Y", 0.59, 0.4061, 0.6826], ["O", 0.276, 0.5202, 0.7133], ["O", 0.3146, 0.661, 0.6515], ["O", 0.5376, 0.6793, 0.8469], ["O", 0.1107, 0.1912, 0.907], ["O", 0.9973, 0.5129, 0.6532], ["Zr", 0.0219, 0.8045, 0.8726], ["O", 0.2801, 0.2152, 0.7695], ["Zr", 0.3923, 0.1353, 0.7426], ["Zr", 0.1824, 0.2854, 0.8651], ["O", 0.5227, 0.5272, 0.9627], ["O", 0.1736, 0.1322, 0.8391], ["O", 0.323, 0.1694, 0.9616], ["O", 0.0215, 0.1566, 0.7912], ["Zr", 0.5859, 0.3109, 0.8095], ["O", 0.0407, 0.6331, 0.7687], ["O", 0.6431, 0.3372, 0.9627], ["O", 0.7482, 0.9132, 0.7293], ["O", 0.0183, 0.4945, 0.9618], ["Zr", 0.3478, 0.9601, 0.6819], ["O", 0.8488, 0.1794, 0.6552], ["O", 0.919, 0.844, 0.9062], ["O", 0.6684, 0.8296, 0.963], ["Y", 0.4627, 0.359, 0.9294], ["Zr", 0.4275, 0.0075, 0.8799], ["Y", 0.738, 0.7141, 0.7488], ["O", 0.2197, 0.952, 0.8911], ["Y", 0.4237, 0.591, 0.8042], ["O", 0.9386, 0.847, 0.7814], ["Zr", 0.378, 0.6375, 0.8761], ["Y", 0.9107, 0.4282, 0.8687], ["O", 0.5152, 0.1247, 0.7067], ["Zr", 0.7358, 0.7086, 0.9322], ["Y", 0.0326, 0.3769, 0.6864]]}, "definitions": "The barrier for holes is the channel's valence edge less the insulator's, and that for electrons is the insulator's conduction edge less the channel's. By our own rule, the glass's valence edge passes over one filled level for every 20 anions, which in oxides usually puts it 0.2 to 0.7 eV under the highest, and with nitrogen can put it further. Its conduction edge passes over up to as many empty levels that are spread over fewer than ten atoms.", "run_times": ["r²SCAN and HSE06 on the channel's crystal (8 atoms): 8 s on 16 vCPUs (Intel Xeon).", "melt, quench and vibrations of the glass with PET-MAD, 6 runs (99 atoms): 1,968 to 2,516 s each on 4 vCPUs (AMD EPYC).", "r²SCAN relaxation of the glass in the DFT code, 6 runs (99 atoms): 97 to 996 s each on 16 vCPUs (AMD EPYC, Intel Xeon).", "levels of the glass in the DFT code, once with HSE06 and twice with dielectric-dependent PBE0, 6 runs (99 atoms): 216 to 471 s each on 16 vCPUs (AMD EPYC, Intel Xeon).", "melt and quench of the insulator on the channel with PET-MAD, 10 runs (268 atoms): 637 to 2,072 s each on 16 vCPUs (AMD EPYC, Intel Xeon).", "r²SCAN relaxation of the stack in the DFT code, 10 runs (364 atoms): 155 to 815 s each on 16 vCPUs (AMD EPYC, Intel Xeon)."]}